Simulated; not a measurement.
{"formula": "NaIn2WF8", "space_group": "C2/m", "property": "orbital make-up of the electronic states", "method": {"name": "r²SCAN+U (U = 3 eV on W), with Löwdin's projections of the states", "program": "our DFT code", "known_error": "In our tests on eleven compounds of Cr to Ni, VASP's U, which acts on other orbitals than our DFT code's, gave the d states 1 to 9 points more of the valence edge, in one made the lowest empty state another band's, and moved the d states' centre up by up to 0.4 eV and the anion's p down by up to 0.6 in the five where those were compared, while another choice of orbitals often changes a share by 10 to 60% of itself."}, "notes": ["Our DFT code projects the states on free atoms' orbitals, made orthogonal by Löwdin's method, and our own script averages over energy, so counts and shares are approximate.", "A shell's centre is the mean energy of the middle 80% of its filled states, over all its element's atoms, and its marks are the means around their 10% and 90% points. Its count includes its share of the bonds, so a formally empty shell has one too.", "What a shell has below the lowest energy that is counted, as in the 2s bands of N, O and F, is left out, so its count can be short.", "Energies are from the valence-band top, and states are counted down to −12 eV, or −17 for In 5s. A shell may have gaps between its marks, so its centre is a mean and needn't be a level. Weight in a distant band can pull a mark far out, and the centre too.", "The U lowers the filled states of the shell that it acts on and raises the empty ones, so these figures depend on its size.", "The shares of the highest filled and the lowest empty state are means over any states that are degenerate with them. Those within 0.3 eV can differ, since a flatter band nearby can outweigh that state.", "The rest of the states lies in shells that aren't named, such as most elements' outer s, or in no orbital, as between the atoms. Most metals' empty p shells aren't projected on, so their neighbours' counts and shares take in part of that weight.", "These states are calculated without spin–orbit coupling, which would split In 5p and W 5d.", "The remaining notes are on the crystal's structure and ground state.", "The gap in r²SCAN+U may be too narrow, but a U on Mo or W can also open a gap in a crystal that is really a metal.", "r²SCAN+U can choose the wrong magnetic order, or give one to a crystal that really has none."], "caution": "The crystal's structure or ground state is in some doubt; see the notes after the results.", "structure": {"cell": {"a": 7.542, "b": 7.507, "c": 6.691, "beta": 93.06}, "sites": [["Na", "2a", 0, 0, 0], ["In", "4i", 0.4856, 0, 0.7308], ["W", "2c", 0, 0, 0.5], ["F", "4g", 0, 0.328, 0], ["F", "4i", 0.1832, 0, 0.7397], ["F", "8j", 0.1238, 0.1782, 0.3488]], "relaxed_in": "r²SCAN+U (U = 3 eV on W)", "starting_structure": "a calculated one from the Alexandria database"}, "values": {"filled_shells": {"In 5s": {"electrons_per_atom": 1.2, "centre_eV": -3.54, "lower_mark_eV": -8.2, "upper_mark_eV": -0.1}, "In 5p": {"electrons_per_atom": 0.7, "centre_eV": -4.75, "lower_mark_eV": -7.8, "upper_mark_eV": -1.6}, "W 5d": {"electrons_per_atom": 3.3, "centre_eV": -5.38, "lower_mark_eV": -8.4, "upper_mark_eV": -1.6}, "F 2p": {"electrons_per_atom": 5.6, "centre_eV": -6.22, "lower_mark_eV": -8.0, "upper_mark_eV": -4.8}}, "shares_within_0.3_eV_of_the_valence_band_top_percent": {"In 5s": 65, "F 2p": 16, "In 5p": 11, "W 5d": 3, "the rest": 5}, "shares_within_0.3_eV_of_the_conduction_band_bottom_percent": {"In 5s": 67, "F 2p": 16, "In 5p": 9, "W 5d": 5, "the rest": 4}, "shares_of_the_highest_filled_state_percent": {"In 5s": 69, "F 2p": 18, "In 5p": 9, "the rest": 3}, "shares_of_the_lowest_empty_state_percent": {"In 5s": 65, "F 2p": 14, "In 5p": 11, "W 5d": 4, "the rest": 6}}, "ground_state": {"method": "r²SCAN+U", "program": "our DFT code", "energy_above_hull_meV_per_atom": 181, "magnetic_order": "antiferromagnetic", "kind_of_order_is_decided_in_this_method": false}, "notes_on_the_results": {"notes": ["The remaining notes are on the crystal's structure and ground state.", "The crystal's relaxation began in space group P-1 with 12 atoms in the primitive cell, and ended within 0.03 Å of the higher symmetry of space group C2/m.", "Started from a learned potential's guess instead, DFT relaxes the crystal into another form, with space group P-1 and 17.67 Å³ per atom, which is 22 meV per atom lower, and which the energy above the hull doesn't count.", "The lowest calculated mixture of competing phases rests on the fitted energy of W, with which that metal's compounds are usually off by 0.1 eV for each of its atoms, and seldom by over 0.3. Alloys and other metal-rich compounds of W are left out in r²SCAN+U, and one of them might lower the mixture.", "The electrons with a U may settle in several states, and this is the lowest that a search found in this cell.", "The ground state leaves out spin–orbit coupling, which is strong on W, and can change or remove the moments, and with them the order and any gap."]}, "run_times": {"this_property": ["Our DFT code, r²SCAN+U single point with density of states (24 atoms, 5×5×5 k-mesh, 9×9×9 k-mesh for the density of states, spin-polarised): 4.2 min on 16 vCPUs (Intel Xeon)."]}}